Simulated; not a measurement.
{"formula": "Ba4PdP", "space_group": "C2/m", "property": "Bader charges", "method": {"name": "r²SCAN+rVV10, with Bader's analysis of the density", "program": "our DFT code", "known_error": "In our tests on over 100 crystals, our DFT code's and VASP's mean charges of an element differed by 0.01 e in the median, and by about 0.3 e at most, in perchlorates, where our DFT code's match a calculation with all the electrons."}, "notes": ["Sites are numbered by element in the order of the structure's list, and are given only where an element's atoms differ by 0.05 e or more.", "A Bader charge is not an oxidation state: in a salt it's usually smaller, and in an alloy it also counts how the atoms share the space.", "Our own script averages the atoms' charges, and gives any maximum of the density on a bond between two like atoms of a non-metal or metalloid to those atoms.", "Electrons between the atoms, as in an electride, count as an atom's unless the density has a maximum there."], "caution": "The crystal's structure or ground state is in some doubt; see the notes after the results.", "structure": {"cell": {"a": 17.254, "b": 4.586, "c": 8.042, "beta": 115.85}, "sites": [["Ba", "4i", 0.109, 0, 0.7726], ["Ba", "4i", 0.3879, 0, 0.7204], ["Pd", "2a", 0, 0, 0], ["P", "2d", 0, 0.5, 0.5]], "relaxed_in": "r²SCAN+rVV10", "starting_structure": "a calculated one from the Alexandria database"}, "values": {"mean_charges_e": {"Ba": 0.87, "Pd": -1.59, "P": -1.9}, "charges_of_unlike_sites_e": {"Ba1": 0.93, "Ba2": 0.82}, "mean_basin_volumes_Å3": {"Ba": 49.5, "Pd": 45.1, "P": 43.2}}, "ground_state": {"method": "r²SCAN+rVV10", "program": "our DFT code", "energy_above_hull_meV_per_atom": 57, "magnetic_order": "ferromagnetic", "kind_of_order_is_decided_in_this_method": false}, "notes_on_the_results": {"notes": ["The remaining notes are on the crystal's structure and ground state.", "The magnetic order is undecided, since no order with opposed spins was tried. DFT often gives a metal weak moments that the real one lacks, so this one's may not be real."]}, "run_times": {"this_property": ["Our DFT code, r²SCAN+rVV10 single point with Bader charges, 2 runs (6 atoms, 384 k-points, spin-polarised): 92 s to 5.0 min each on 16 vCPUs (Intel Xeon)."]}}